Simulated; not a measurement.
{"material": "amorphous SiO₂/largely crystalline HfO₂ with an oxide layer of 75% Ce and 25% Lu", "family": "dipole layers between amorphous silica and largely crystalline hafnia", "design": {"dopant": "Lu", "codopant": "Ce", "share": 75}, "added_cations_1e14_per_cm2": {"Ce": 5.44, "Lu": 1.81}, "method": "Learned potentials made this structure. NEP89 quenched the two films, and PET-MAD relaxed them, and then, with every mass set to 25 u, melted the middle of the stack at 5000 K, held it at 3200 K for 4.5 ps, cooled it to 1400 K in 9 ps and then to 100 K, and relaxed it. r²SCAN at 500 eV (PAW, Γ point, dipole correction) then relaxed it for up to 12 steps, towards 0.12 eV/Å. Atoms tagged 0 stayed where the potentials put them, and those tagged 2 moved as one body. The undoped stacks' and crystalline oxides' values were calculated beforehand in the DFT code, with the same PAW files. A threshold shift is the vacuum step of a blank, which is the same stack with a layer of HfO₂, less this stack's.", "check_against_measurements": "This method missed its check: for six elements, differences between mean shifts were 0.32 V off, where 0.25 was allowed and predicting no change gives 0.44. That supports a large change's direction, and not its size. The other quantities are unchecked. No measured shift was compared for Ce. No measured shift was compared for Lu.", "limits": "There is no silicon channel, gate metal or fixed charge, and the layer was put at the interface by hand. The potentials have no explicit long-range electrostatics. PET-MAD's energies favour large dipoles more than r²SCAN's do, so it probably exaggerates differences between layers. The slab's free faces can set its gap. The melt's height is fixed by an assumed volume for each oxide, which the added thickness mostly repeats.", "note": "This is one small glass. Its step scatters from glass to glass by 0.6 to 1.2 V, depending on the layer, so only the mean of many is a prediction. A state's shares are as the DFT code divides it among the atoms, and another division would give other shares.", "zero_of_the_shifts": "The blank only adds HfO₂ to HfO₂, which should shift nothing, yet its vacuum step lies 0.26 ± 0.05 V from that of the stack with no layer, for an unknown cause. So the zero of these shifts is unsure by about that much, and those from the blank were mostly more negative than the measured ones.", "threshold_shift_of_all_cells_V": {"mean": -0.427, "standard_error": 0.062, "cells": 127, "mean_from_the_stack_with_no_layer": -0.159}, "r2SCAN": {"vacuum_step_hafnia_less_silica_eV": -0.966, "slab_gap_eV": 1.033, "highest_filled_state_shares": {"Si": 0.0, "O": 0.95, "Hf": 0.05, "Ce": 0.0, "Lu": 0.0}, "lowest_empty_state_shares": {"Si": 0.0, "O": 0.03, "Hf": 0.0, "Ce": 0.97, "Lu": 0.0}, "threshold_shift_V": -0.64, "largest_force_left_eV_per_angstrom": 0.164, "dopants": {"Ce": {"effective_coordination_number": 4.64, "oxygen_bond_angstrom": 2.213, "share_of_its_oxygens_on_Si": 0.48, "share_of_its_oxygens_on_Hf": 0.43}, "Lu": {"effective_coordination_number": 4.56, "oxygen_bond_angstrom": 2.143, "share_of_its_oxygens_on_Si": 0.9, "share_of_its_oxygens_on_Hf": 0.2}}, "Si_O_Si_bridges": 39, "oxygens_on_one_Si": 18, "O_O_bonds": 0}, "structure_from_the_learned_potentials": {"cell_angstrom": [10.5, 10.5, 30.0], "elements": "Si Si O O Si O O Si O Si Si Si O O O O Si Si O O O O Si O O O O O Si O Si O O O O O Si O Si O Si O O O O O O O O O Si O Si Si Si Si O Si O O O O O Si Si O O O O O O Si O Hf O Hf O O O O O O O O O Hf O Hf Hf O O O O O O Hf Hf O Hf Hf O O O O O O Hf Hf O Hf Hf Hf O O Hf O Hf O O Hf O Hf O O Hf Hf O Hf O O O O O O Hf O O O O Hf O Hf O O O O O Ce O O Ce O O Ce Ce Lu O Ce O O O O Ce O O Lu O", "tags": "01100001000110100010110101011010010101101011100000010111000111101101010122212111112121121221121211112112222111212221222222221211222111221122111111111111111111111111111", "positions_angstrom": [[4.136, 7.156, 6.58], [4.873, 0.416, 12.702], [7.778, 3.021, 11.569], [8.192, 3.64, 8.898], [0.783, 10.255, 6.232], [3.46, 0.611, 9.264], [5.888, 6.121, 8.798], [5.87, 8.195, 11.787], [10.328, 5.417, 8.177], [1.398, 2.364, 6.725], [1.23, 7.497, 6.151], [9.736, 3.297, 16.268], [9.668, 7.261, 12.058], [1.045, 3.868, 6.301], [2.78, 2.818, 10.45], [9.166, 0.664, 9.097], [3.33, 0.616, 7.656], [4.938, 7.411, 9.195], [7.281, 7.702, 11.144], [4.761, 0.127, 7.117], [5.719, 9.797, 11.847], [3.541, 9.948, 16.649], [5.347, 4.935, 7.776], [1.237, 9.521, 14.377], [4.253, 4.158, 8.685], [4.616, 3.689, 20.923], [7.31, 9.97, 7.333], [1.264, 6.597, 10.131], [8.684, 6.983, 10.805], [4.71, 5.647, 6.46], [8.67, 3.751, 10.424], [0.608, 2.029, 8.106], [0.932, 1.259, 5.596], [1.109, 0.819, 10.414], [3.703, 7.352, 8.139], [3.455, 5.11, 11.382], [5.804, 9.42, 7.401], [5.364, 3.41, 10.779], [2.21, 9.198, 17.136], [8.168, 1.87, 6.951], [10.466, 1.587, 9.536], [9.794, 10.191, 6.828], [1.964, 2.042, 18.951], [6.105, 4.414, 13.122], [3.451, 0.665, 11.9], [0.265, 6.257, 5.707], [1.03, 7.616, 7.78], [5.348, 8.243, 6.333], [2.071, 10.156, 7.25], [5.714, 8.797, 8.905], [7.937, 3.423, 7.324], [10.051, 2.897, 10.403], [8.584, 0.428, 7.575], [2.694, 1.206, 10.565], [3.919, 3.96, 10.299], [1.497, 7.978, 14.65], [6.418, 3.913, 7.148], [10.377, 4.962, 6.614], [2.784, 7.264, 5.723], [4.715, 7.505, 10.812], [5.681, 7.586, 13.287], [8.564, 5.334, 10.848], [2.231, 4.525, 14.344], [0.256, 6.779, 8.945], [6.252, 3.164, 12.1], [7.916, 9.364, 15.637], [2.973, 2.084, 7.027], [9.341, 7.472, 9.419], [0.846, 8.879, 5.38], [7.368, 9.129, 18.836], [8.918, 4.305, 6.37], [0.871, 3.786, 13.746], [3.576, 0.235, 24.555], [10.196, 7.233, 23.092], [6.062, 1.984, 22.792], [8.629, 8.989, 20.503], [6.06, 5.482, 22.799], [7.441, 7.259, 20.674], [2.213, 0.122, 20.595], [7.408, 0.229, 20.891], [2.052, 5.401, 18.691], [7.577, 6.174, 15.201], [0.811, 8.981, 22.8], [9.763, 1.684, 15.96], [0.808, 5.484, 22.805], [0.72, 7.147, 19.366], [5.878, 7.489, 17.036], [2.283, 1.984, 24.184], [4.416, 1.398, 16.824], [8.824, 3.732, 24.56], [8.785, 1.988, 22.596], [4.732, 10.44, 14.238], [0.247, 6.964, 14.384], [3.538, 1.99, 22.6], [9.97, 0.212, 20.918], [10.196, 3.733, 23.089], [3.504, 5.398, 20.372], [0.55, 3.754, 17.125], [8.464, 5.412, 20.43], [8.496, 2.024, 20.455], [6.061, 8.982, 22.796], [9.968, 1.943, 18.989], [9.947, 3.693, 20.938], [3.536, 8.981, 22.603], [3.574, 3.733, 24.558], [8.782, 5.482, 22.604], [2.282, 5.482, 24.188], [3.37, 8.914, 20.517], [4.802, 9.024, 19.115], [6.022, 0.167, 19.403], [2.282, 8.982, 24.187], [0.742, 0.348, 19.262], [8.824, 0.236, 24.55], [8.823, 7.233, 24.562], [7.531, 8.981, 24.184], [10.024, 5.512, 19.104], [10.199, 0.233, 23.083], [6.383, 3.732, 24.61], [3.533, 5.482, 22.602], [7.533, 1.984, 24.18], [3.573, 7.232, 24.557], [4.949, 0.234, 23.086], [6.386, 0.235, 24.61], [1.133, 3.731, 24.616], [0.706, 3.73, 19.274], [7.531, 5.482, 24.187], [7.407, 5.848, 18.607], [3.386, 2.063, 20.479], [1.136, 0.234, 24.61], [1.133, 7.235, 24.62], [6.383, 7.234, 24.612], [10.084, 8.957, 18.993], [10.06, 4.034, 14.807], [1.01, 10.331, 17.172], [4.945, 3.733, 23.084], [8.785, 8.979, 22.602], [4.721, 7.199, 20.928], [9.986, 7.296, 20.964], [0.811, 1.985, 22.796], [4.946, 7.231, 23.086], [2.174, 8.68, 18.69], [5.993, 7.313, 19.187], [7.473, 3.708, 20.407], [2.724, 2.188, 16.049], [4.537, 1.519, 18.792], [5.745, 1.784, 12.76], [4.748, 5.706, 18.771], [8.9, 5.889, 13.818], [0.256, 4.711, 12.572], [2.199, 7.161, 20.689], [6.484, 5.05, 16.919], [4.925, 3.368, 16.771], [1.939, 7.844, 16.25], [4.304, 5.716, 13.426], [2.889, 4.389, 16.557], [1.236, 6.476, 12.127], [8.274, 3.766, 16.72], [8.391, 0.135, 17.109], [6.085, 0.23, 16.877], [2.164, 3.803, 20.688], [4.421, 5.652, 15.508], [2.626, 7.353, 13.593], [5.759, 8.844, 15.537], [1.059, 2.242, 13.527], [7.508, 1.399, 18.657], [1.189, 0.944, 15.142], [4.693, 0.274, 21.004]]}, "structure_after_r2SCAN": {"cell_angstrom": [10.5, 10.5, 30.0], "elements": "Si Si O O Si O O Si O Si Si Si O O O O Si Si O O O O Si O O O O O Si O Si O O O O O Si O Si O Si O O O O O O O O O Si O Si Si Si Si O Si O O O O O Si Si O O O O O O Si O Hf O Hf O O O O O O O O O Hf O Hf Hf O O O O O O Hf Hf O Hf Hf O O O O O O Hf Hf O Hf Hf Hf O O Hf O Hf O O Hf O Hf O O Hf Hf O Hf O O O O O O Hf O O O O Hf O Hf O O O O O Ce O O Ce O O Ce Ce Lu O Ce O O O O Ce O O Lu O", "tags": "01100001000110100010110101011010010101101011100000010111000111101101010122212111112121121221121211112112222111212221222222221211222111221122111111111111111111111111111", "positions_angstrom": [[4.136, 7.156, 6.58], [4.892, 0.246, 12.765], [7.839, 2.792, 11.476], [8.192, 3.64, 8.898], [0.783, 10.255, 6.232], [3.46, 0.611, 9.264], [5.888, 6.121, 8.798], [5.862, 7.936, 11.87], [10.328, 5.417, 8.177], [1.398, 2.364, 6.725], [1.23, 7.497, 6.151], [9.89, 2.626, 16.095], [9.776, 6.919, 12.191], [1.045, 3.868, 6.301], [2.839, 2.716, 10.531], [9.166, 0.664, 9.097], [3.33, 0.616, 7.656], [4.938, 7.411, 9.195], [7.328, 7.509, 11.305], [4.761, 0.127, 7.117], [5.729, 9.522, 12.081], [3.78, 9.17, 16.449], [5.347, 4.935, 7.776], [1.199, 8.839, 14.356], [4.253, 4.158, 8.685], [4.924, 2.947, 20.729], [7.31, 9.97, 7.333], [1.321, 6.551, 10.075], [8.748, 6.822, 10.946], [4.71, 5.647, 6.46], [8.711, 3.632, 10.399], [0.608, 2.029, 8.106], [0.932, 1.259, 5.596], [1.128, 0.732, 10.405], [3.703, 7.352, 8.139], [3.417, 5.012, 11.362], [5.804, 9.42, 7.401], [5.398, 3.384, 10.791], [2.406, 8.596, 17.019], [8.168, 1.87, 6.951], [10.505, 1.524, 9.522], [9.794, 10.191, 6.828], [2.247, 1.324, 18.806], [6.283, 4.108, 13.164], [3.491, 0.468, 11.906], [0.265, 6.257, 5.707], [1.03, 7.616, 7.78], [5.348, 8.243, 6.333], [2.071, 10.156, 7.25], [5.714, 8.797, 8.905], [7.937, 3.423, 7.324], [10.119, 2.852, 10.366], [8.584, 0.428, 7.575], [2.714, 1.1, 10.608], [3.941, 3.877, 10.284], [1.478, 7.314, 14.707], [6.418, 3.913, 7.148], [10.377, 4.962, 6.614], [2.784, 7.264, 5.723], [4.724, 7.422, 10.804], [5.607, 7.195, 13.298], [8.582, 5.168, 10.939], [2.389, 3.913, 14.276], [0.256, 6.779, 8.945], [6.333, 2.953, 12.032], [8.176, 8.581, 15.506], [2.973, 2.084, 7.027], [9.359, 7.389, 9.562], [0.846, 8.879, 5.38], [7.62, 8.363, 18.659], [8.918, 4.305, 6.37], [1.023, 3.25, 13.613], [3.888, -0.502, 24.378], [10.508, 6.495, 22.914], [6.374, 1.246, 22.614], [8.89, 8.287, 20.341], [6.372, 4.745, 22.621], [7.756, 6.526, 20.557], [2.516, -0.562, 20.508], [7.676, -0.492, 20.656], [2.41, 4.547, 18.418], [7.59, 5.68, 15.081], [1.122, 8.244, 22.622], [9.903, 1.013, 15.783], [1.12, 4.746, 22.627], [0.954, 6.493, 19.159], [6.103, 6.715, 16.987], [2.595, 1.246, 24.006], [4.681, 0.655, 16.402], [9.136, 2.994, 24.383], [9.097, 1.251, 22.418], [4.773, 10.469, 14.351], [0.234, 6.292, 14.553], [3.85, 1.253, 22.422], [10.259, -0.537, 20.753], [10.507, 2.995, 22.911], [3.809, 4.634, 20.216], [0.702, 3.035, 16.968], [8.776, 4.667, 20.263], [8.775, 1.282, 20.292], [6.372, 8.244, 22.619], [10.258, 1.212, 18.852], [10.225, 2.978, 20.766], [3.848, 8.243, 22.425], [3.886, 2.995, 24.38], [9.094, 4.744, 22.426], [2.594, 4.744, 24.011], [3.655, 8.212, 20.362], [5.064, 8.267, 18.948], [6.251, -0.552, 19.135], [2.594, 8.244, 24.009], [1.064, -0.367, 19.155], [9.136, -0.502, 24.373], [9.135, 6.495, 24.384], [7.843, 8.244, 24.007], [10.362, 4.807, 18.94], [10.511, -0.504, 22.906], [6.695, 2.994, 24.432], [3.845, 4.744, 22.424], [7.845, 1.246, 24.003], [3.885, 6.494, 24.379], [5.26, -0.504, 22.908], [6.697, -0.503, 24.432], [1.445, 2.994, 24.438], [0.973, 2.972, 19.129], [7.843, 4.744, 24.009], [7.719, 5.147, 18.46], [3.716, 1.314, 20.274], [1.448, -0.504, 24.432], [1.445, 6.497, 24.442], [6.695, 6.496, 24.435], [10.296, 8.278, 18.764], [10.199, 3.408, 14.654], [1.234, 9.747, 17.008], [5.257, 2.995, 22.907], [9.097, 8.241, 22.424], [5.008, 6.458, 20.765], [10.312, 6.621, 20.766], [1.123, 1.247, 22.619], [5.258, 6.493, 22.908], [2.375, 8.189, 18.605], [6.301, 6.586, 19.108], [7.77, 2.975, 20.185], [2.872, 1.468, 15.956], [4.792, 0.771, 18.497], [5.818, 1.558, 12.613], [5.098, 4.916, 18.628], [8.992, 5.308, 13.78], [0.435, 4.264, 12.494], [2.508, 6.416, 20.38], [6.633, 4.354, 16.836], [5.136, 2.642, 16.475], [1.97, 7.196, 16.285], [4.356, 5.231, 13.48], [3.046, 3.611, 16.486], [1.382, 6.053, 11.999], [8.434, 3.139, 16.509], [8.754, -0.669, 17.017], [6.356, -0.569, 16.743], [2.452, 3.091, 20.517], [4.513, 5.07, 15.505], [2.632, 6.76, 13.659], [6.089, 8.079, 15.533], [1.217, 1.704, 13.362], [7.844, 0.629, 18.427], [1.324, 0.327, 14.956], [5.002, -0.439, 20.791]]}, "run_times": ["melt and quench of 2 cells with the learned potential PET-MAD, 64 runs (167 atoms): 2,022 to 11,481 s each on 4 vCPUs (AMD EPYC, Intel Xeon).", "r²SCAN relaxation, 128 runs (167 atoms): 419 to 11,751 s each on 16 vCPUs (AMD EPYC, Intel Xeon).", "HSE06 single point, 4 runs (167 atoms): 603 to 1,278 s each on 16 vCPUs (AMD EPYC, Intel Xeon)."]}